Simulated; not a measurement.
{"material": "amorphous Al₀.₆Zr₀.₄O₁.₇ on InAlAs₂", "family": "amorphous insulators on silicon, germanium and other cubic channels", "design": {"channel": "InAlAs2", "host": "Al", "guest": "Zr", "share": 0.4, "nitrogen": 0}, "what": "one periodic stack of amorphous Al₀.₆Zr₀.₄O₁.₇ and InAlAs₂(001), with two interfaces", "formula": "Al58In24Zr23As40O109", "method": "A stack is periodic, with two abrupt interfaces on InAlAs₂(001), and has no native oxide, interlayer, hydrogen or fixed charge. Both of the channel's faces end in Al and In. The insulator has just enough extra anions to take the electrons of the faces' cut bonds. The channel is an unstrained, ordered cell of eight atoms, and not a random alloy. The insulator was melted and quenched between the faces by the learned potential PET-MAD, with every mass set to 25 u, under restraints that keep the channel whole, its back bonds free of anions, the anions apart and the film unpolarised. Then r²SCAN relaxed it for up to about eight steps at one k-point, with the channel's inner planes held, and lined up the two sides by the potentials at their atoms. The insulator's edges are medians over 6 cells of the glass alone, which PET-MAD quenched and r²SCAN relaxed. They are from PBE0 with 1/ε∞ of exact exchange, in one snapshot of PET-MAD's zero-point and 300 K vibrations. The channel's edges are HSE06's at r²SCAN's lattice, with the valence edge raised as spin–orbit coupling raises r²SCAN's. The code is our DFT code, but for the channel's lattice and spin–orbit shift and the glass's ε∞, which are VASP's.", "check_against_measurements": {"summary": "This method failed its check, against internal photoemission from one group on 12 channels and photoemission from seven groups on silicon. Between channels, a change in the insulator's conduction edge over the channel's valence edge was 0.68 eV off (root mean square), where 0.5 was allowed and predicting no change gives 0.70. A change of insulator was 0.69 eV off for electrons, against 0.64, and 0.87 for holes, against 0.92. Without silica, both were about twice as far off as predicting no change. Against internal photoemission, the conduction edges of insulators other than silica lay 0.5 eV too low on silicon, on average, and 0.5 eV too high on germanium. Barriers for holes were 0.7 eV too high on average, and Al₂O₃'s and HfO₂'s on silicon 0.9 to 2.3 eV too high. Nine of the alloy channels weren't compared, SiGe among them. The channel's gap, which the barrier for electrons subtracts, is unchecked, as are the density, the permittivity and the bonds.", "properties": {}}, "caveats": ["The potential feels no long-range field, and it sets where the ions near the interface end up, and so the interface's dipole. Melting eight pairs again in r²SCAN moved their mean barriers by up to 0.7 eV, and the standard errors leave that out.", "A stack has a gap if r²SCAN gives it over 0.3 eV at its one k-point. The others are averaged in, and the mean is unsound if they are the majority.", "By our own rule, a cell is partly crystallised if its cations' strongest Bragg peak is over half a perfect crystal's. Glassy ones have 0.15 to 0.4 of it, and some lie between.", "The hybrid's gaps of these glasses can miss those of real films by about 2 eV either way. Silica's is 9.9 eV against a measured 8.9 (Afanas'ev and Stesmans, 2000)."], "against_photoemission": "This very pair wasn't compared. In the check's Al₂O₃ on InAlAs₂, the insulator's conduction edge over the channel's valence edge is 0.50 eV below one group's measured value, and the barrier for holes is 1.56 eV above what follows from that group's gap of the insulator. This design may miss by another amount.", "this_stack": {"electron_barrier_ev": 1.654, "hole_barrier_ev": 3.623, "r2scan_gap_at_one_k_point_ev": 1.989}, "mean_of_all_stacks": {"electron_barrier_ev": 1.869, "hole_barrier_ev": 3.407, "percent_with_a_gap": 100.0}, "partly_crystallised": false, "strongest_bragg_peak_of_the_cations": 0.202, "mean_atom_of_the_channel_faces": {"bonds_to_insulator_anions": 2.188, "bonds_to_insulator_cations": 0.188, "bonds_along_the_face": 0.0, "share_with_under_four_bonds": 0.0}, "largest_force_left_ev_angstrom": 0.282, "quench_ps": 13.8, "structure_from_learned_potential": {"lattice_angstrom": [[11.771, 0.0, 0.0], [0.0, 11.771, 0.0], [0.0, 0.0, 32.317]], "sites_fractional": [["Al", 0.9605, 0.9784, 0.4537], ["In", 0.27, 0.2771, 0.4504], ["Al", 0.0145, 0.5301, 0.4607], ["In", 0.2389, 0.7466, 0.4535], ["Al", 0.4674, 0.034, 0.4732], ["In", 0.7881, 0.2458, 0.4607], ["Al", 0.5216, 0.4718, 0.4791], ["In", 0.7431, 0.759, 0.4424], ["As", 0.1085, 0.387, 0.4131], ["As", 0.3957, 0.1343, 0.4092], ["As", 0.1057, 0.8767, 0.409], ["As", 0.3933, 0.6196, 0.4161], ["As", 0.6306, 0.3743, 0.4197], ["As", 0.8911, 0.1245, 0.4051], ["As", 0.5884, 0.8823, 0.4095], ["As", 0.8938, 0.6299, 0.4088], ["Al", 0.0046, 0.2557, 0.3642], ["In", 0.2538, 0.0041, 0.3661], ["Al", 0.0025, 0.7523, 0.3621], ["In", 0.2542, 0.5085, 0.3667], ["Al", 0.5117, 0.258, 0.3663], ["In", 0.7408, 0.9941, 0.3656], ["Al", 0.4928, 0.7462, 0.3656], ["In", 0.7503, 0.4982, 0.3668], ["As", 0.1142, 0.125, 0.3187], ["As", 0.3858, 0.375, 0.3187], ["As", 0.1142, 0.625, 0.3187], ["As", 0.3858, 0.875, 0.3187], ["As", 0.6142, 0.125, 0.3187], ["As", 0.8858, 0.375, 0.3187], ["As", 0.6142, 0.625, 0.3187], ["As", 0.8858, 0.875, 0.3187], ["Al", 0.0, 0.0, 0.2732], ["In", 0.25, 0.25, 0.2732], ["Al", 0.0, 0.5, 0.2732], ["In", 0.25, 0.75, 0.2732], ["Al", 0.5, 0.0, 0.2732], ["In", 0.75, 0.25, 0.2732], ["Al", 0.5, 0.5, 0.2732], ["In", 0.75, 0.75, 0.2732], ["As", 0.1142, 0.375, 0.2276], ["As", 0.3858, 0.125, 0.2276], ["As", 0.1142, 0.875, 0.2276], ["As", 0.3858, 0.625, 0.2276], ["As", 0.6142, 0.375, 0.2276], ["As", 0.8858, 0.125, 0.2276], ["As", 0.6142, 0.875, 0.2276], ["As", 0.8858, 0.625, 0.2276], ["Al", 0.0, 0.25, 0.1821], ["In", 0.25, 0.0, 0.1821], ["Al", 0.0, 0.75, 0.1821], ["In", 0.25, 0.5, 0.1821], ["Al", 0.5, 0.25, 0.1821], ["In", 0.75, 0.0, 0.1821], ["Al", 0.5, 0.75, 0.1821], ["In", 0.75, 0.5, 0.1821], ["As", 0.1142, 0.125, 0.1366], ["As", 0.3858, 0.375, 0.1366], ["As", 0.1142, 0.625, 0.1366], ["As", 0.3858, 0.875, 0.1366], ["As", 0.6142, 0.125, 0.1366], ["As", 0.8858, 0.375, 0.1366], ["As", 0.6142, 0.625, 0.1366], ["As", 0.8858, 0.875, 0.1366], ["Al", 0.0036, 0.9977, 0.0919], ["In", 0.256, 0.2475, 0.0879], ["Al", 0.0031, 0.4936, 0.0898], ["In", 0.2564, 0.7413, 0.0926], ["Al", 0.5075, 0.997, 0.0924], ["In", 0.7532, 0.2498, 0.0904], ["Al", 0.5011, 0.4948, 0.0904], ["In", 0.7587, 0.7439, 0.09], ["As", 0.1191, 0.3744, 0.0417], ["As", 0.4061, 0.1225, 0.0451], ["As", 0.1182, 0.8684, 0.0486], ["As", 0.3934, 0.624, 0.0456], ["As", 0.62, 0.375, 0.0438], ["As", 0.8958, 0.1261, 0.0472], ["As", 0.6265, 0.8785, 0.0474], ["As", 0.8877, 0.6117, 0.0433], ["Al", 0.0087, 0.2378, 0.9962], ["In", 0.2949, 0.9549, 0.0132], ["Al", 0.0124, 0.7369, 0.0027], ["In", 0.2369, 0.5276, 0.0004], ["Al", 0.54, 0.2312, 0.9964], ["In", 0.7502, 0.0165, 0.003], ["Al", 0.5195, 0.7497, 0.0013], ["In", 0.7174, 0.5296, 0.9965], ["Zr", 0.1533, 0.8822, 0.7617], ["O", 0.4811, 0.0572, 0.7932], ["O", 0.7058, 0.0015, 0.728], ["O", 0.9306, 0.957, 0.8628], ["Al", 0.1782, 0.0927, 0.9363], ["O", 0.8265, 0.9247, 0.4654], ["O", 0.0616, 0.8254, 0.9004], ["O", 0.5445, 0.3877, 0.705], ["Al", 0.5893, 0.1115, 0.5373], ["O", 0.1887, 0.1797, 0.4987], ["O", 0.0848, 0.7994, 0.8172], ["O", 0.4504, 0.3774, 0.7873], ["O", 0.6104, 0.1899, 0.8524], ["Al", 0.3818, 0.8321, 0.7288], ["O", 0.8913, 0.9454, 0.6213], ["Zr", 0.613, 0.8055, 0.8677], ["Al", 0.9674, 0.868, 0.6564], ["O", 0.11, 0.9057, 0.6475], ["O", 0.8109, 0.1241, 0.815], ["O", 0.9938, 0.1167, 0.6624], ["O", 0.9103, 0.1565, 0.7337], ["Al", 0.4774, 0.6783, 0.6741], ["O", 0.9127, 0.4869, 0.4963], ["O", 0.5895, 0.5916, 0.6666], ["O", 0.3307, 0.3252, 0.5604], ["O", 0.2742, 0.9889, 0.9498], ["O", 0.4108, 0.3085, 0.8702], ["O", 0.3898, 0.5421, 0.8484], ["O", 0.9247, 0.3166, 0.9646], ["Al", 0.6145, 0.8951, 0.6916], ["O", 0.4851, 0.0851, 0.9116], ["O", 0.216, 0.0267, 0.5705], ["Zr", 0.637, 0.6652, 0.5456], ["Zr", 0.2798, 0.4575, 0.8822], ["O", 0.7029, 0.9573, 0.863], ["O", 0.9011, 0.9173, 0.703], ["Zr", 0.0138, 0.4052, 0.8342], ["O", 0.3345, 0.8792, 0.6161], ["O", 0.8411, 0.8709, 0.791], ["O", 0.7768, 0.1475, 0.6188], ["O", 0.4445, 0.476, 0.617], ["O", 0.5631, 0.3996, 0.5276], ["O", 0.4667, 0.1593, 0.5083], ["O", 0.0437, 0.4792, 0.6072], ["Al", 0.7536, 0.9245, 0.6013], ["Al", 0.0684, 0.2331, 0.5247], ["O", 0.0533, 0.2236, 0.8006], ["Zr", 0.5357, 0.5033, 0.8232], ["O", 0.9777, 0.6451, 0.568], ["O", 0.4148, 0.843, 0.9826], ["Zr", 0.6626, 0.0983, 0.9086], ["O", 0.8656, 0.3262, 0.8139], ["O", 0.9446, 0.7193, 0.6568], ["Al", 0.2359, 0.8027, 0.646], ["O", 0.6432, 0.1426, 0.9722], ["Al", 0.4527, 0.9125, 0.8052], ["Zr", 0.9126, 0.4748, 0.5554], ["Al", 0.9084, 0.2029, 0.7853], ["O", 0.9309, 0.2234, 0.5038], ["O", 0.4377, 0.2523, 0.6414], ["O", 0.8145, 0.332, 0.5663], ["Al", 0.6661, 0.3776, 0.5703], ["Al", 0.5892, 0.7211, 0.7568], ["O", 0.3241, 0.8675, 0.7785], ["O", 0.7685, 0.4099, 0.7427], ["O", 0.7323, 0.5301, 0.5646], ["O", 0.1328, 0.9936, 0.8105], ["O", 0.7768, 0.2403, 0.8968], ["O", 0.3074, 0.4363, 0.7141], ["O", 0.6083, 0.6268, 0.8625], ["Al", 0.3695, 0.3478, 0.6105], ["O", 0.5897, 0.985, 0.5026], ["Zr", 0.1233, 0.0635, 0.6188], ["O", 0.8718, 0.6312, 0.7422], ["O", 0.2018, 0.8116, 0.5182], ["O", 0.6289, 0.5856, 0.7754], ["Zr", 0.4696, 0.2191, 0.8179], ["Al", 0.7749, 0.5372, 0.7678], ["O", 0.0479, 0.5316, 0.7956], ["Al", 0.4156, 0.2211, 0.9164], ["O", 0.4995, 0.9228, 0.7302], ["O", 0.9116, 0.4413, 0.8828], ["O", 0.1535, 0.336, 0.8631], ["O", 0.522, 0.817, 0.6593], ["O", 0.6073, 0.2337, 0.7688], ["O", 0.5623, 0.8059, 0.8006], ["O", 0.7842, 0.9929, 0.9386], ["O", 0.6928, 0.9655, 0.6514], ["O", 0.3445, 0.6682, 0.6481], ["O", 0.3956, 0.3813, 0.4801], ["O", 0.2756, 0.5281, 0.9367], ["O", 0.5654, 0.6063, 0.495], ["Zr", 0.1682, 0.6889, 0.9142], ["O", 0.0407, 0.9944, 0.4973], ["Zr", 0.8805, 0.8622, 0.9157], ["Al", 0.0776, 0.9299, 0.8572], ["Al", 0.8457, 0.3556, 0.9238], ["O", 0.0256, 0.1608, 0.573], ["O", 0.1155, 0.6148, 0.4866], ["Al", 0.4188, 0.3574, 0.7333], ["O", 0.092, 0.1347, 0.975], ["O", 0.1414, 0.0633, 0.7389], ["O", 0.3986, 0.2064, 0.7265], ["O", 0.7536, 0.4753, 0.9339], ["O", 0.6464, 0.363, 0.6263], ["O", 0.4732, 0.6983, 0.5749], ["Al", 0.7298, 0.926, 0.507], ["Zr", 0.9747, 0.682, 0.7958], ["O", 0.1497, 0.7126, 0.6121], ["O", 0.2556, 0.5562, 0.5676], ["O", 0.119, 0.6632, 0.975], ["O", 0.3441, 0.9578, 0.4809], ["Al", 0.3748, 0.603, 0.5991], ["O", 0.6645, 0.8099, 0.587], ["Zr", 0.1385, 0.6795, 0.5456], ["O", 0.7199, 0.7748, 0.5083], ["O", 0.2809, 0.1721, 0.8189], ["Al", 0.6666, 0.3184, 0.7268], ["O", 0.586, 0.235, 0.5716], ["O", 0.0487, 0.7525, 0.7409], ["Zr", 0.5553, 0.0957, 0.7347], ["O", 0.2668, 0.2039, 0.9159], ["O", 0.7819, 0.9902, 0.5528], ["Zr", 0.203, 0.9993, 0.5118], ["O", 0.4625, 0.2939, 0.9583], ["O", 0.3037, 0.7746, 0.9059], ["Zr", 0.4916, 0.8699, 0.6004], ["Al", 0.1629, 0.1265, 0.7885], ["Al", 0.977, 0.6603, 0.7058], ["O", 0.2303, 0.3775, 0.6278], ["Al", 0.7971, 0.8837, 0.7403], ["Al", 0.8186, 0.9802, 0.8283], ["Al", 0.0499, 0.1594, 0.7101], ["O", 0.0695, 0.5657, 0.6819], ["O", 0.7192, 0.1665, 0.5134], ["O", 0.0977, 0.2981, 0.711], ["O", 0.2354, 0.1288, 0.6572], ["O", 0.1323, 0.0653, 0.8841], ["O", 0.6819, 0.1973, 0.6926], ["O", 0.6887, 0.7876, 0.7232], ["Zr", 0.8511, 0.1602, 0.5578], ["O", 0.0836, 0.3767, 0.5401], ["O", 0.612, 0.6558, 0.98], ["Al", 0.5615, 0.4544, 0.6545], ["O", 0.9213, 0.8099, 0.9703], ["O", 0.4973, 0.0706, 0.6734], ["O", 0.145, 0.5633, 0.8721], ["Al", 0.3707, 0.1549, 0.6748], ["O", 0.4547, 0.8941, 0.8586], ["Al", 0.442, 0.3028, 0.5248], ["Al", 0.2042, 0.1941, 0.8659], ["Al", 0.0325, 0.6241, 0.6246], ["Zr", 0.407, 0.9043, 0.921], ["Zr", 0.6022, 0.1727, 0.63], ["Zr", 0.1665, 0.4237, 0.6838], ["Zr", 0.8258, 0.0776, 0.6765], ["Al", 0.7421, 0.2673, 0.8423], ["O", 0.5698, 0.8448, 0.9234], ["O", 0.4587, 0.7028, 0.7285], ["O", 0.789, 0.7335, 0.8894], ["O", 0.2538, 0.8323, 0.7029], ["O", 0.6707, 0.4149, 0.8454], ["O", 0.5553, 0.0305, 0.5863], ["Al", 0.1737, 0.4258, 0.5791], ["O", 0.8341, 0.5851, 0.8184], ["Zr", 0.7627, 0.559, 0.8776]]}, "structure_after_r2scan": {"lattice_angstrom": [[11.771, 0.0, 0.0], [0.0, 11.771, 0.0], [0.0, 0.0, 32.317]], "sites_fractional": [["Al", 0.9556, 0.9704, 0.4535], ["In", 0.2581, 0.2636, 0.4503], ["Al", 0.9847, 0.5025, 0.4548], ["In", 0.2764, 0.7776, 0.45], ["Al", 0.4722, 0.0085, 0.4699], ["In", 0.7915, 0.2497, 0.4607], ["Al", 0.5185, 0.4497, 0.4782], ["In", 0.7405, 0.7518, 0.4407], ["As", 0.1077, 0.3811, 0.4111], ["As", 0.3896, 0.1256, 0.4097], ["As", 0.1074, 0.8733, 0.4096], ["As", 0.3971, 0.6199, 0.4152], ["As", 0.6272, 0.3651, 0.4182], ["As", 0.8914, 0.1221, 0.4067], ["As", 0.5884, 0.8806, 0.4088], ["As", 0.8888, 0.627, 0.406], ["Al", 0.0019, 0.2501, 0.3635], ["In", 0.2492, 0.0016, 0.3648], ["Al", 0.004, 0.7521, 0.3617], ["In", 0.2547, 0.5096, 0.3666], ["Al", 0.5058, 0.2528, 0.3666], ["In", 0.7423, 0.9966, 0.3655], ["Al", 0.4926, 0.7451, 0.364], ["In", 0.7439, 0.4931, 0.3659], ["As", 0.1142, 0.125, 0.3187], ["As", 0.3858, 0.375, 0.3187], ["As", 0.1142, 0.625, 0.3187], ["As", 0.3858, 0.875, 0.3187], ["As", 0.6142, 0.125, 0.3187], ["As", 0.8858, 0.375, 0.3187], ["As", 0.6142, 0.625, 0.3187], ["As", 0.8858, 0.875, 0.3187], ["Al", 0.0, 0.0, 0.2732], ["In", 0.25, 0.25, 0.2732], ["Al", 0.0, 0.5, 0.2732], ["In", 0.25, 0.75, 0.2732], ["Al", 0.5, 0.0, 0.2732], ["In", 0.75, 0.25, 0.2732], ["Al", 0.5, 0.5, 0.2732], ["In", 0.75, 0.75, 0.2732], ["As", 0.1142, 0.375, 0.2276], ["As", 0.3858, 0.125, 0.2276], ["As", 0.1142, 0.875, 0.2276], ["As", 0.3858, 0.625, 0.2276], ["As", 0.6142, 0.375, 0.2276], ["As", 0.8858, 0.125, 0.2276], ["As", 0.6142, 0.875, 0.2276], ["As", 0.8858, 0.625, 0.2276], ["Al", 0.0, 0.25, 0.1821], ["In", 0.25, 0.0, 0.1821], ["Al", 0.0, 0.75, 0.1821], ["In", 0.25, 0.5, 0.1821], ["Al", 0.5, 0.25, 0.1821], ["In", 0.75, 0.0, 0.1821], ["Al", 0.5, 0.75, 0.1821], ["In", 0.75, 0.5, 0.1821], ["As", 0.1142, 0.125, 0.1366], ["As", 0.3858, 0.375, 0.1366], ["As", 0.1142, 0.625, 0.1366], ["As", 0.3858, 0.875, 0.1366], ["As", 0.6142, 0.125, 0.1366], ["As", 0.8858, 0.375, 0.1366], ["As", 0.6142, 0.625, 0.1366], ["As", 0.8858, 0.875, 0.1366], ["Al", 0.0002, 0.0002, 0.0917], ["In", 0.2524, 0.25, 0.0885], ["Al", 0.0005, 0.4952, 0.0899], ["In", 0.2523, 0.7453, 0.0924], ["Al", 0.5052, 0.9986, 0.0919], ["In", 0.7496, 0.2527, 0.0906], ["Al", 0.4986, 0.4966, 0.0902], ["In", 0.7558, 0.7463, 0.0905], ["As", 0.1135, 0.3741, 0.0413], ["As", 0.4005, 0.1243, 0.0448], ["As", 0.1117, 0.8699, 0.0477], ["As", 0.389, 0.626, 0.045], ["As", 0.6134, 0.3738, 0.0428], ["As", 0.8883, 0.1265, 0.0465], ["As", 0.6215, 0.8773, 0.0466], ["As", 0.8795, 0.6103, 0.0435], ["Al", 0.9978, 0.2406, 0.9962], ["In", 0.287, 0.9587, 0.0125], ["Al", 0.0034, 0.7363, 0.0037], ["In", 0.2318, 0.5278, 0.0008], ["Al", 0.5305, 0.2308, 0.9951], ["In", 0.7414, 0.0178, 0.0022], ["Al", 0.5124, 0.7515, 1.0], ["In", 0.7069, 0.5325, 0.9965], ["Zr", 0.1408, 0.873, 0.7647], ["O", 0.4677, 0.0546, 0.7939], ["O", 0.6935, 0.994, 0.7279], ["O", 0.9156, 0.9488, 0.8615], ["Al", 0.1661, 0.0958, 0.936], ["O", 0.8266, 0.9061, 0.4669], ["O", 0.0524, 0.8308, 0.9026], ["O", 0.5384, 0.3787, 0.7016], ["Al", 0.5984, 0.0807, 0.5352], ["O", 0.1792, 0.1688, 0.5012], ["O", 0.0673, 0.7986, 0.8199], ["O", 0.4373, 0.372, 0.7845], ["O", 0.5974, 0.1863, 0.8508], ["Al", 0.365, 0.8229, 0.7282], ["O", 0.8831, 0.8897, 0.6148], ["Zr", 0.5972, 0.8037, 0.8664], ["Al", 0.9561, 0.8484, 0.6572], ["O", 0.0974, 0.891, 0.6479], ["O", 0.7994, 0.1107, 0.8114], ["O", 0.9877, 0.0917, 0.663], ["O", 0.9028, 0.1519, 0.7327], ["Al", 0.4619, 0.6703, 0.6717], ["O", 0.8728, 0.4317, 0.4817], ["O", 0.568, 0.5807, 0.659], ["O", 0.3475, 0.2763, 0.5577], ["O", 0.2629, 0.9917, 0.9486], ["O", 0.4005, 0.3096, 0.8688], ["O", 0.3724, 0.5406, 0.8455], ["O", 0.9116, 0.316, 0.9642], ["Al", 0.5902, 0.9009, 0.6885], ["O", 0.4712, 0.087, 0.9096], ["O", 0.199, 0.9993, 0.568], ["Zr", 0.6231, 0.6502, 0.545], ["Zr", 0.2637, 0.4619, 0.8819], ["O", 0.6879, 0.9529, 0.8605], ["O", 0.8835, 0.9052, 0.7011], ["Zr", 0.9946, 0.401, 0.8337], ["O", 0.3194, 0.8693, 0.6158], ["O", 0.8237, 0.8571, 0.7897], ["O", 0.7851, 0.1376, 0.6226], ["O", 0.4242, 0.455, 0.614], ["O", 0.5659, 0.3662, 0.5241], ["O", 0.4786, 0.1328, 0.5047], ["O", 0.0625, 0.4804, 0.6278], ["Al", 0.7425, 0.9004, 0.602], ["Al", 0.0617, 0.2201, 0.5305], ["O", 0.0397, 0.2165, 0.801], ["Zr", 0.5183, 0.5019, 0.8219], ["O", 0.9616, 0.6075, 0.5712], ["O", 0.408, 0.8471, 0.9817], ["Zr", 0.6492, 0.0932, 0.9072], ["O", 0.8482, 0.3177, 0.8129], ["O", 0.9512, 0.696, 0.6626], ["Al", 0.2218, 0.7897, 0.6449], ["O", 0.6318, 0.1403, 0.9702], ["Al", 0.4397, 0.9078, 0.8036], ["Zr", 0.8987, 0.4626, 0.5412], ["Al", 0.8958, 0.195, 0.785], ["O", 0.9298, 0.2098, 0.5064], ["O", 0.4391, 0.2298, 0.6384], ["O", 0.8153, 0.3246, 0.5638], ["Al", 0.6658, 0.3599, 0.5672], ["Al", 0.5721, 0.7181, 0.7548], ["O", 0.311, 0.8572, 0.7786], ["O", 0.7561, 0.4098, 0.7418], ["O", 0.7237, 0.5138, 0.5579], ["O", 0.1265, 0.9889, 0.8125], ["O", 0.762, 0.2381, 0.8958], ["O", 0.3079, 0.4237, 0.7059], ["O", 0.5902, 0.6243, 0.8621], ["Al", 0.3597, 0.3194, 0.6069], ["O", 0.5851, 0.9526, 0.5027], ["Zr", 0.1183, 0.0454, 0.6191], ["O", 0.8532, 0.6342, 0.7439], ["O", 0.191, 0.7853, 0.5117], ["O", 0.6104, 0.582, 0.7734], ["Zr", 0.4544, 0.219, 0.8175], ["Al", 0.7575, 0.5365, 0.7676], ["O", 0.0208, 0.537, 0.8012], ["Al", 0.4031, 0.2235, 0.9154], ["O", 0.481, 0.9167, 0.7318], ["O", 0.8934, 0.4369, 0.8818], ["O", 0.1388, 0.3397, 0.862], ["O", 0.5052, 0.8107, 0.6575], ["O", 0.598, 0.2316, 0.768], ["O", 0.5493, 0.801, 0.7995], ["O", 0.7741, 0.991, 0.9371], ["O", 0.6865, 0.9604, 0.6497], ["O", 0.3279, 0.6564, 0.6458], ["O", 0.3929, 0.3615, 0.478], ["O", 0.2691, 0.5276, 0.9369], ["O", 0.5463, 0.5843, 0.4975], ["Zr", 0.1577, 0.6933, 0.9163], ["O", 0.0318, 0.981, 0.4987], ["Zr", 0.8687, 0.8582, 0.9161], ["Al", 0.0644, 0.9308, 0.8586], ["Al", 0.8301, 0.3526, 0.9236], ["O", 0.0148, 0.1423, 0.5758], ["O", 0.0477, 0.5648, 0.4988], ["Al", 0.4123, 0.3482, 0.7298], ["O", 0.0831, 0.1394, 0.9749], ["O", 0.1287, 0.0496, 0.7404], ["O", 0.3972, 0.1954, 0.7236], ["O", 0.7376, 0.4715, 0.9337], ["O", 0.6307, 0.3504, 0.6212], ["O", 0.4553, 0.6831, 0.5732], ["Al", 0.7278, 0.9048, 0.5077], ["Zr", 0.9471, 0.6895, 0.799], ["O", 0.1323, 0.7078, 0.6071], ["O", 0.2367, 0.5382, 0.5678], ["O", 0.1116, 0.6623, 0.9766], ["O", 0.3429, 0.9346, 0.479], ["Al", 0.3601, 0.5856, 0.5978], ["O", 0.646, 0.7945, 0.5863], ["Zr", 0.1236, 0.6604, 0.5423], ["O", 0.717, 0.7525, 0.5081], ["O", 0.2669, 0.1727, 0.8186], ["Al", 0.6584, 0.314, 0.7255], ["O", 0.6327, 0.1997, 0.5687], ["O", 0.0313, 0.7498, 0.7451], ["Zr", 0.5479, 0.09, 0.7372], ["O", 0.2542, 0.2066, 0.9145], ["O", 0.7554, 0.9806, 0.5551], ["Zr", 0.193, 0.9876, 0.5098], ["O", 0.4523, 0.2942, 0.9573], ["O", 0.2954, 0.7739, 0.9068], ["Zr", 0.4734, 0.8569, 0.5975], ["Al", 0.1506, 0.1207, 0.7888], ["Al", 0.9753, 0.6404, 0.7126], ["O", 0.2206, 0.3407, 0.6241], ["Al", 0.7796, 0.8691, 0.7381], ["Al", 0.8048, 0.9704, 0.8266], ["Al", 0.0434, 0.1432, 0.7095], ["O", 0.0704, 0.5347, 0.708], ["O", 0.7257, 0.1356, 0.5053], ["O", 0.1018, 0.2754, 0.7097], ["O", 0.2381, 0.1028, 0.6557], ["O", 0.1145, 0.0701, 0.8843], ["O", 0.6753, 0.1914, 0.6923], ["O", 0.6663, 0.7841, 0.7198], ["Zr", 0.8366, 0.1498, 0.5566], ["O", 0.0598, 0.3661, 0.5494], ["O", 0.6044, 0.6589, 0.977], ["Al", 0.5441, 0.4404, 0.6502], ["O", 0.9102, 0.8032, 0.9701], ["O", 0.5008, 0.0499, 0.6743], ["O", 0.1352, 0.571, 0.8741], ["Al", 0.3721, 0.1352, 0.6729], ["O", 0.4399, 0.8903, 0.8574], ["Al", 0.444, 0.2732, 0.519], ["Al", 0.1875, 0.1972, 0.8652], ["Al", 0.0172, 0.6205, 0.6222], ["Zr", 0.3958, 0.9065, 0.9205], ["Zr", 0.6044, 0.1548, 0.6284], ["Zr", 0.1553, 0.4106, 0.6826], ["Zr", 0.8173, 0.0723, 0.6794], ["Al", 0.7237, 0.2697, 0.8422], ["O", 0.5613, 0.8539, 0.9218], ["O", 0.4439, 0.6949, 0.7262], ["O", 0.7785, 0.7295, 0.8884], ["O", 0.238, 0.8172, 0.7023], ["O", 0.6534, 0.4126, 0.8444], ["O", 0.5362, 0.0177, 0.5855], ["Al", 0.1474, 0.4222, 0.5879], ["O", 0.8076, 0.5847, 0.8185], ["Zr", 0.7436, 0.5575, 0.8783]]}, "definitions": "The barrier for holes is the channel's valence edge less the insulator's, and that for electrons is the insulator's conduction edge less the channel's. By our own rule, the glass's valence edge passes over one filled level for every 20 anions, which in oxides usually puts it 0.2 to 0.7 eV under the highest, and with nitrogen can put it further. Its conduction edge passes over up to as many empty levels that are spread over fewer than ten atoms.", "run_times": ["r²SCAN and HSE06 on the channel's crystal in our DFT code (8 atoms): 322 s on 16 vCPUs (Intel Xeon).", "melt, quench and vibrations of the glass with PET-MAD, 6 runs (108 atoms): 985 to 3,198 s each on 4 vCPUs (AMD EPYC, Intel Xeon).", "r²SCAN relaxation of the glass in our DFT code, 6 runs (108 atoms): 69 to 282 s each on 16 vCPUs (AMD EPYC, Intel Xeon).", "levels of the glass in our DFT code, once with HSE06 and twice with dielectric-dependent PBE0, 6 runs (108 atoms): 236 to 320 s each on 16 vCPUs (AMD EPYC).", "melt and quench of the insulator on the channel with PET-MAD, 10 runs (254 atoms): 1,048 to 1,678 s each on 16 vCPUs (AMD EPYC).", "r²SCAN relaxation of the stack in our DFT code, 10 runs (254 atoms): 205 to 710 s each on 16 vCPUs (AMD EPYC, Intel Xeon)."]}